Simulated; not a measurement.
{"formula": "Sr3GeO5", "space_group": "I4/mcm", "property": "elastic stiffness", "method": {"name": "r²SCAN, from the stresses under strains of about 1% with the atoms relaxed, at 0 K", "program": "dft", "known_error": "In our tests of r²SCAN on semiconductors and insulators without moments, the bulk modulus was typically 6% from the measured one (167 crystals), and the shear modulus 4%, mostly too high (57)."}, "notes": ["The constants are the independent ones, in Voigt's notation, with x along a and y in the plane of a and b.", "The first three moduli are a polycrystal's, as Hill's means of Reuss's and Voigt's bounds, and they give the sound speeds and the Debye temperature. The hydrostatic bulk modulus is a single crystal's, in the limit of zero pressure. The minimum conductivity is Cahill's estimate of what vibrations alone would carry in the same solid fully disordered, at high temperature, and isn't the crystal's.", "An elastically stable crystal can still have unstable vibrations.", "The remaining notes are on the crystal's structure and ground state.", "The gap in r²SCAN is typically 20 to 30% too narrow, by our tests."], "caution": "The crystal's structure or ground state is in some doubt; see the notes after the results.", "structure": {"cell": {"a": 6.882, "c": 11.233}, "sites": [["Sr", "4a", 0, 0, 0.25], ["Sr", "8h", 0.1803, 0.6803, 0], ["Ge", "4b", 0, 0.5, 0.25], ["O", "4c", 0, 0, 0], ["O", "16l", 0.1408, 0.6408, 0.347]], "relaxed_in": "r²SCAN", "starting_structure": "a guess, made by putting other elements into a known structure and scaling its cell"}, "values": {"bulk_modulus_GPa": 88.1, "shear_modulus_GPa": 53.1, "young_modulus_GPa": 133, "poisson_ratio": 0.25, "elastically_stable": true, "elastic_constants_GPa": {"C11": 142, "C12": 42.1, "C13": 68.1, "C33": 161, "C44": 67.1, "C66": 48.9}, "density_g_per_cm3": 5.19, "hydrostatic_bulk_modulus_GPa": 87.1, "bulk_modulus_bounds_GPa": [87.1, 89.1], "shear_modulus_bounds_GPa": [51.8, 54.4], "universal_anisotropy_index": 0.27, "bulk_over_shear_modulus": 1.66, "young_moduli_along_x_y_z_GPa": [112, 112, 111], "linear_compressibilities_along_x_y_z_per_TPa": [4.57, 4.57, 2.35], "longitudinal_sound_speed_km_per_s": 5.53, "transverse_sound_speed_km_per_s": 3.2, "mean_sound_speed_km_per_s": 3.55, "debye_temperature_K": 431, "minimum_lattice_thermal_conductivity_W_per_m_K": 1.1}, "ground_state": {"method": "r²SCAN", "program": "dft", "energy_above_hull_meV_per_atom": 24, "magnetic_order": "none"}, "notes_on_the_results": {"notes": ["The remaining notes are on the crystal's structure and ground state.", "Another structure of this formula, one from the Materials Project in space group P4/ncc, lies 18 meV per atom below the crystal."]}, "run_times": {"this_property": ["r²SCAN relaxation in a fixed cell for the elastic constants, 5 runs (18 atoms, 75 k-points): from 7 s (1 step) to 17 s (6 steps) on 16 vCPUs (AMD EPYC), summing to 64 s."]}}